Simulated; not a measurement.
{"formula": "Ba2Ag3In5", "space_group": "P-4m2", "property": "orbital make-up of the electronic states", "method": {"name": "r²SCAN, with Löwdin's projections of the states", "program": "our DFT code", "known_error": "In our tests on 61 crystals, our DFT code and VASP agreed within 0.05 eV on a centre and 1 point on a share nine times in ten, but another choice of orbitals often changes a share by 10 to 60% of itself, and typically moves a centre by 0.1 eV, or by 0.3 for an early metal's d and 0.7 for a metal's p."}, "notes": ["Our DFT code projects the states on free atoms' orbitals, made orthogonal by Löwdin's method, and our own script averages over energy, so counts and shares are approximate.", "A shell's centre is the mean energy of the middle 80% of its filled states, over all its element's atoms, and its marks are the means around their 10% and 90% points. Its count includes its share of the bonds, so a formally empty shell has one too.", "Energies are from the Fermi level, and states are counted down to −12 eV, or −17 for Ba 5p, In 5s and In 5p. A shell may have gaps between its marks, so its centre is a mean and needn't be a level. Weight in a distant band can pull a mark far out, and the centre too.", "Densities of states are of both spins, and are converged to about 5%, except beside narrow peaks and in dips. Those at the Fermi level are averaged over about 0.1 eV, so beside a steep edge they take in its tail.", "The rest of the states lies in shells that aren't named, such as most elements' outer s, or in no orbital, as between the atoms. Most metals' empty p shells aren't projected on, so their neighbours' counts and shares take in part of that weight.", "The empty d shell of Ba is projected on for the shares, and not for the counts.", "The d shell of Ba is wide enough to take in part of the neighbours' states, so its weight at the Fermi level can be too high.", "These states are calculated without spin–orbit coupling, which would split Ba 5p and In 5p."], "values": {"filled_shells": {"Ba 5p": {"electrons_per_atom": 6.0, "centre_eV": -13.98, "lower_mark_eV": -14.1, "upper_mark_eV": -13.8}, "Ag 4d": {"electrons_per_atom": 9.8, "centre_eV": -4.88, "lower_mark_eV": -5.6, "upper_mark_eV": -3.9}, "In 5s": {"electrons_per_atom": 1.3, "centre_eV": -5.37, "lower_mark_eV": -8.0, "upper_mark_eV": -1.8}, "In 5p": {"electrons_per_atom": 2.4, "centre_eV": -2.47, "lower_mark_eV": -6.9, "upper_mark_eV": -0.4}}, "states_at_the_fermi_level_per_eV_per_atom": 0.45, "mean_states_per_eV_per_atom_in_ranges_from_the_fermi_level": {"−1.5 to 0 eV": 0.44, "−0.3 to 0 eV": 0.48, "0 to 0.3 eV": 0.39, "0 to 1.5 eV": 0.39}, "shares_at_the_fermi_level_percent": {"In 5p": 53, "Ba 5d": 23, "In 5s": 8, "Ag 4d": 3, "the rest": 12}, "states_at_the_fermi_level_per_eV_per_atom_of_its_element": {"Ba 5d": 0.52, "Ag 4d": 0.05, "In 5s": 0.072, "In 5p": 0.47}}, "structure": {"cell": {"a": 4.885, "c": 11.698}, "sites": [["Ba", "2g", 0, 0.5, 0.2415], ["Ag", "1a", 0, 0, 0], ["Ag", "2g", 0, 0.5, 0.8827], ["In", "1b", 0.5, 0.5, 0], ["In", "1c", 0.5, 0.5, 0.5], ["In", "1d", 0, 0, 0.5], ["In", "2g", 0, 0.5, 0.6482]], "relaxed_in": "r²SCAN", "starting_structure": "a calculated one from the Alexandria database"}, "ground_state": {"method": "r²SCAN", "program": "our DFT code", "energy_above_hull_meV_per_atom": 37, "magnetic_order": "none"}, "notes_on_the_results": {"notes": ["Within 1.5 eV of the Fermi level the density of states, per eV and atom and averaged over about 0.1 eV, is highest (0.55) at +0.80 eV. It stays above half of that from −2.18 to +1.38 eV, which reaches beyond those 1.5 eV. Within 1.5 eV of the Fermi level it is lowest (0.27) at +1.45 eV.", "The remaining notes are on the crystal's structure and ground state.", "Another structure of this formula, one from Alexandria in space group Ibam, lies 18 meV per atom below the crystal."]}, "run_times": {"this_property": ["Our DFT code, r²SCAN single point with density of states, 2 runs (10 atoms, 147 k-points, 1,176-point k-mesh for the density of states): 51 to 62 s each on 16 vCPUs (Intel Xeon).", "Of these, the runs added for the analysis of the shells (methods run: r²SCAN) used 14 vCPU-minutes.", "Of these, the runs added for the analysis of the Fermi level (methods run: r²SCAN) used 17 vCPU-minutes.", "A calculation may also rest on runs that weren't added for it."]}}